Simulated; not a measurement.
{"formula": "MgZn7O8", "space_group": "P3m1", "property": "a calculation that gave no result", "of": {"calculation": "a search for hops corrected by DFT", "settings": {"ion": "O", "by": "vacancy", "directions": 3}}, "method": {"name": "a search for hops corrected by DFT, for the crystal as relaxed in r²SCAN", "program": "UPET 0.3.1, and the DFT code"}, "notes": ["The remaining notes are on the crystal's structure and ground state.", "The gap of an oxide of Zn, Cd, In or tetravalent Sn in r²SCAN is often half the real one."], "structure": {"cell": {"a": 6.478, "c": 5.199}, "sites": [["Mg", "1a", 0, 0, 0], ["Zn", "1b", "1/3", "2/3", 0.4987], ["Zn", "3d", 0.5007, 0.4993, 0.998], ["Zn", "3d", 0.8332, 0.1668, 0.5005], ["O", "1a", 0, 0, 0.3792], ["O", "1b", "1/3", "2/3", 0.8799], ["O", "3d", 0.5001, 0.4999, 0.3796], ["O", "3d", 0.8342, 0.1658, 0.8809]], "relaxed_in": "r²SCAN", "starting_structure": "a calculated one from the Materials Project"}, "ground_state": {"method": "r²SCAN", "program": "dft", "energy_above_hull_meV_per_atom": 12, "magnetic_order": "none"}, "notes_on_the_results": {"notes": ["No barrier is given for O by vacancies in all three directions, since DFT didn't settle the saddle in 10 steps from the learned potential's structure. The search ran in the learned potential PET-MAD, in a supercell of 48 atoms that repeats every 8.3 Å, with the crystal's lattice held. The vacancy is made by removing O²⁻, against a uniform background charge. As the potential relaxes it in this supercell, without DFT, the vacancy is lowest at O2. It is 0.01 eV higher at O3, 0.41 eV higher at O4 and 0.44 eV higher at O1. In r²SCAN, O2 is the lowest, and O3 is 0.06 eV higher, O1 is 0.33 eV higher and O4 is 0.59 eV higher. Energies are counted from the vacancy's lowest form, and the potential's values, in the same supercell, are in brackets. Those values and all of the potential's other figures below come from structures that the potential relaxed and DFT didn't. The vacancy's hops calculated in r²SCAN are one from O3 to O4, of 3.20 Å, with its saddle at 1.69 eV (2.91); one from O2 to O4, of 3.24 Å along a, at 1.84 eV (2.88); one from O2 to O3, of 3.20 Å, at 2.63 eV (2.89). DFT's steps broke off before they had settled the saddle at 2.63 eV and the saddle at 1.84 eV, so each of those energies is only the last step's, and is no result. The potential's own energies, on structures that it relaxed and DFT didn't, give 2.91 eV in this supercell. DFT has no energy for the saddle that limits the path, so none of its figures counts as a value. In the supercell the potential has 3.81 eV for the saddle that limits its own easiest path, and on the same structures, with no atom moved, a second potential, PET-OMat, has 3.99 eV."]}, "run_times": {"this_calculation": ["The learned potential PET-MAD, relaxations and nudged elastic bands for a vacancy's hops, then single points of the smaller cell in PET-OMat (47 atoms, at least 11 paths, minima and saddles relaxed again with 191 atoms): 33 min on 16 vCPUs (AMD EPYC).", "The learned potential PET-MAD, finite-difference Hessian to precondition DFT's steps, 7 runs (47 atoms): 30 to 44 s each on 4 vCPUs (Intel Xeon), summing to 4.1 min.", "r²SCAN single point, 21 runs (47 atoms, 1 k-point, charged cell): 8 to 14 s each on 4 vCPUs (AMD EPYC), summing to 3.9 min.", "r²SCAN single point, 32 runs (47 atoms, 1 k-point, charged cell): 10 to 12 s each on 4 vCPUs (AMD EPYC), summing to 5.7 min.", "Together these used 9.7 vCPU-hours."]}}